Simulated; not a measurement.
{"material": "amorphous CaHfO₃ on GaN", "family": "amorphous insulators on GaN and silicon carbide", "design": {"channel": "GaN", "host": "Hf", "guest": "Ca", "share": 0.5, "nitrogen": 0}, "what": "one cell of amorphous CaHfO₃", "formula": "Ca21Hf21O63", "method": "Quenched from the melt with the learned potential PET-MAD, which also gave the vibrations, and relaxed with its cell in r²SCAN (our DFT code). The gap with vibrations is from one snapshot, so its difference from the gap at rest is noisy. A gap is at Γ. It passes over one filled level for every 20 anions, and up to as many empty ones that are spread over fewer than ten atoms. The optical permittivity is from r²SCAN in VASP.", "check_against_measurements": {"summary": "Barriers for holes were compared with 18 photoemission values from three groups, mostly of simple oxides on GaN. A change of insulator within one group's values was 0.63 eV off, against 1.03 eV for predicting no change, but among the metal oxides alone it was hardly better than predicting no change. Barriers for electrons failed the same check (1.6 eV off, no better than no change), and oxynitrides, the interface's own dipole and the other properties are unchecked.", "properties": {"barrier for holes": {"bar": "missed, with an error in a change of 0.63 eV, where 0.5 was allowed and predicting no change gives 1.03", "least_change_taken_as_resolved": "0.65 eV"}}, "failed": {"barrier for electrons": "an error in a change of 1.63 eV, against a bar of 0.50 and 1.60 for predicting no change"}}, "known_limit": "Against 12 measured cases on GaN and SiC, ten of this method's conduction edges were within about 0.8 eV, as often high as low. MgO's was about 3 eV too low, and that of an oxide of Al and Ti 1.5 eV too high. So a change in the barrier for electrons between insulators was no better than predicting none.", "caveats": ["By our own rule, a cell is partly crystallised if its cations' strongest Bragg peak is over half a perfect crystal's. Glassy ones have 0.15 to 0.4 of it, and some lie between.", "The hybrid's gaps of these glasses can miss those of real films by about 2 eV either way. Silica's is 9.9 eV against a measured 8.9 (Afanas'ev and Stesmans, 2000), and MgO's barriers on GaN are 2.3 eV for holes and 0.1 for electrons, against a measured 1.2 and 2.8 (Supardan and colleagues, 2019)."], "quench_ps": 14.1, "partly_crystallised": false, "density_g_cm3": 5.715, "optical_permittivity_zz": 3.271, "gap_ev": {"r2scan": 3.594, "hse06": 4.568, "dielectric_dependent_pbe0": 5.795, "dielectric_dependent_pbe0_with_vibrations": 5.556}, "cations": {"Ca": {"anions_around": 5.762, "median_bond_angstrom": 2.356}, "Hf": {"anions_around": 5.714, "median_bond_angstrom": 2.071}}, "largest_force_left_ev_angstrom": 0.055, "structure_from_learned_potential": {"lattice_angstrom": [[11.753, 0.0, 0.0], [0.0, 11.753, 0.0], [0.0, 0.0, 11.753]], "sites_fractional": [["O", 0.8773, 0.8537, 0.4372], ["O", 0.4198, 0.6092, 0.8691], ["O", 0.0587, 0.9781, 0.0876], ["O", 0.5169, 0.8504, 0.7665], ["O", 0.7013, 0.906, 0.6074], ["O", 0.0446, 0.2416, 0.5764], ["Hf", 0.9071, 0.1113, 0.8915], ["Hf", 0.2726, 0.7426, 0.5448], ["Hf", 0.7583, 0.549, 0.7654], ["O", 0.6186, 0.4491, 0.8155], ["Ca", 0.3021, 0.5266, 0.2885], ["O", 0.405, 0.4214, 0.6807], ["O", 0.6669, 0.4693, 0.3545], ["Hf", 0.3037, 0.5462, 0.7391], ["Hf", 0.4116, 0.7924, 0.2606], ["O", 0.2015, 0.4385, 0.6116], ["Ca", 0.9721, 0.2694, 0.1345], ["Hf", 0.0515, 0.8564, 0.9617], ["O", 0.6758, 0.6655, 0.8735], ["O", 0.1915, 0.5221, 0.1329], ["Ca", 0.4029, 0.2264, 0.7878], ["Ca", 0.8284, 0.7212, 0.2989], ["Ca", 0.1836, 0.1168, 0.9363], ["O", 0.8218, 0.275, 0.9479], ["O", 0.0093, 0.4099, 0.2643], ["O", 0.2806, 0.2244, 0.6269], ["Ca", 0.6351, 0.0104, 0.7462], ["O", 0.8483, 0.838, 0.1406], ["O", 0.5799, 0.1921, 0.7289], ["O", 0.2013, 0.8102, 0.9053], ["Ca", 0.037, 0.6371, 0.8205], ["O", 0.5503, 0.2225, 0.237], ["O", 0.5194, 0.9082, 0.2006], ["O", 0.0392, 0.4389, 0.75], ["Hf", 0.0743, 0.2641, 0.4043], ["O", 0.2512, 0.8428, 0.2408], ["Ca", 0.016, 0.989, 0.4825], ["O", 0.0447, 0.6839, 0.0326], ["O", 0.9734, 0.1538, 0.288], ["Ca", 0.2698, 0.6645, 0.0164], ["O", 0.3676, 0.3886, 0.0836], ["O", 0.9013, 0.3213, 0.4358], ["O", 0.4375, 0.2392, 0.4489], ["Hf", 0.0218, 0.5537, 0.1439], ["Ca", 0.3377, 0.2576, 0.2276], ["Ca", 0.8193, 0.7026, 0.0011], ["Ca", 0.5185, 0.8467, 0.555], ["O", 0.4443, 0.4556, 0.4173], ["O", 0.0309, 0.4122, 0.0181], ["O", 0.8107, 0.3769, 0.74], ["Hf", 0.1204, 0.7803, 0.334], ["O", 0.4204, 0.743, 0.4224], ["Ca", 0.8039, 0.7279, 0.5665], ["Hf", 0.7342, 0.9403, 0.4483], ["O", 0.6674, 0.7753, 0.4153], ["O", 0.0339, 0.9265, 0.2994], ["O", 0.2327, 0.2964, 0.8608], ["O", 0.2238, 0.3508, 0.3864], ["O", 0.018, 0.2289, 0.8332], ["O", 0.4039, 0.6565, 0.1715], ["O", 0.8595, 0.09, 0.0577], ["O", 0.5788, 0.2774, 0.9632], ["Hf", 0.9125, 0.9801, 0.1847], ["Ca", 0.8454, 0.2352, 0.61], ["O", 0.8434, 0.0793, 0.4918], ["O", 0.3635, 0.0732, 0.2846], ["O", 0.2149, 0.6487, 0.4088], ["O", 0.0197, 0.6685, 0.2701], ["Hf", 0.8122, 0.187, 0.3566], ["O", 0.9263, 0.7938, 0.875], ["Ca", 0.0309, 0.5434, 0.5641], ["Hf", 0.1394, 0.3025, 0.7065], ["O", 0.1815, 0.2331, 0.1032], ["Hf", 0.3413, 0.3603, 0.5301], ["O", 0.5531, 0.9994, 0.44], ["O", 0.4055, 0.666, 0.6465], ["O", 0.8946, 0.6146, 0.6822], ["Hf", 0.936, 0.3867, 0.8748], ["Hf", 0.5279, 0.0514, 0.2862], ["O", 0.7891, 0.1205, 0.7778], ["O", 0.1301, 0.8332, 0.4957], ["Ca", 0.3293, 0.0799, 0.496], ["O", 0.7904, 0.3008, 0.2283], ["Hf", 0.8414, 0.4555, 0.3242], ["O", 0.6481, 0.6325, 0.6463], ["O", 0.8682, 0.5402, 0.9016], ["O", 0.1568, 0.1164, 0.4111], ["O", 0.6851, 0.2472, 0.4581], ["O", 0.8459, 0.5572, 0.179], ["Ca", 0.5106, 0.4613, 0.9757], ["Ca", 0.3268, 0.8993, 0.7866], ["Hf", 0.6745, 0.2877, 0.8256], ["Ca", 0.5686, 0.603, 0.4607], ["O", 0.1827, 0.6575, 0.6698], ["Ca", 0.6955, 0.2106, 0.0936], ["Hf", 0.5389, 0.6869, 0.7742], ["O", 0.3369, 0.0655, 0.8527], ["O", 0.8716, 0.5774, 0.4364], ["O", 0.3336, 0.8992, 0.5888], ["Hf", 0.215, 0.3887, 0.0118], ["Ca", 0.1788, 0.0352, 0.2326], ["O", 0.7411, 0.0423, 0.2804], ["Hf", 0.5691, 0.3284, 0.3743], ["O", 0.2181, 0.5243, 0.8893], ["O", 0.0336, 0.004, 0.8643]]}, "structure_after_r2scan": {"lattice_angstrom": [[12.053, 0.119, 0.324], [0.119, 11.761, -0.029], [0.324, -0.029, 11.484]], "sites_fractional": [["O", 0.8826, 0.8572, 0.4406], ["O", 0.4139, 0.6221, 0.868], ["O", 0.0674, 0.9968, 0.0847], ["O", 0.5093, 0.8552, 0.7655], ["O", 0.6965, 0.9109, 0.6142], ["O", 0.0474, 0.2849, 0.5676], ["Hf", 0.903, 0.116, 0.8912], ["Hf", 0.2848, 0.7459, 0.5371], ["Hf", 0.749, 0.5524, 0.7723], ["O", 0.6115, 0.4565, 0.8223], ["Ca", 0.3096, 0.5151, 0.2724], ["O", 0.4093, 0.4159, 0.669], ["O", 0.6597, 0.4601, 0.3544], ["Hf", 0.3159, 0.5493, 0.7338], ["Hf", 0.4158, 0.7795, 0.2406], ["O", 0.2093, 0.4512, 0.6199], ["Ca", 0.9723, 0.264, 0.134], ["Hf", 0.0358, 0.8568, 0.9723], ["O", 0.6671, 0.6762, 0.8787], ["O", 0.1874, 0.5216, 0.1315], ["Ca", 0.3908, 0.224, 0.7787], ["Ca", 0.8434, 0.726, 0.3016], ["Ca", 0.1766, 0.104, 0.9373], ["O", 0.8236, 0.278, 0.9539], ["O", 0.0043, 0.4042, 0.2679], ["O", 0.27, 0.2276, 0.624], ["Ca", 0.6262, 0.0131, 0.7599], ["O", 0.8881, 0.8437, 0.1246], ["O", 0.5723, 0.1965, 0.7598], ["O", 0.1895, 0.8213, 0.917], ["Ca", 0.0376, 0.6464, 0.7999], ["O", 0.5518, 0.2066, 0.2354], ["O", 0.5246, 0.8965, 0.1888], ["O", 0.0347, 0.4513, 0.7569], ["Hf", 0.0741, 0.2716, 0.3925], ["O", 0.2594, 0.8304, 0.2158], ["Ca", 0.0183, 0.9824, 0.4796], ["O", 0.0439, 0.674, 0.0233], ["O", 0.9732, 0.1524, 0.2914], ["Ca", 0.2579, 0.666, 0.0091], ["O", 0.3613, 0.3829, 0.0874], ["O", 0.8873, 0.3271, 0.4466], ["O", 0.4299, 0.233, 0.4445], ["Hf", 0.0218, 0.5529, 0.144], ["Ca", 0.3394, 0.247, 0.2272], ["Ca", 0.8143, 0.7074, 0.0003], ["Ca", 0.5222, 0.8497, 0.5503], ["O", 0.4408, 0.4507, 0.4079], ["O", 0.0309, 0.4086, 0.0174], ["O", 0.8095, 0.382, 0.7411], ["Hf", 0.1344, 0.7732, 0.3268], ["O", 0.4348, 0.7491, 0.4069], ["Ca", 0.8012, 0.731, 0.5704], ["Hf", 0.738, 0.9429, 0.4515], ["O", 0.68, 0.7819, 0.4161], ["O", 0.0475, 0.9211, 0.2955], ["O", 0.2172, 0.2842, 0.8636], ["O", 0.224, 0.351, 0.3769], ["O", 0.0005, 0.2323, 0.8062], ["O", 0.4194, 0.6395, 0.1504], ["O", 0.8669, 0.094, 0.0639], ["O", 0.5931, 0.3021, 0.9917], ["Hf", 0.9263, 0.9895, 0.1929], ["Ca", 0.8674, 0.2258, 0.6325], ["O", 0.8496, 0.0819, 0.5045], ["O", 0.3648, 0.0589, 0.2882], ["O", 0.2409, 0.6549, 0.3913], ["O", 0.0275, 0.6646, 0.2762], ["Hf", 0.8129, 0.1889, 0.3719], ["O", 0.9271, 0.7927, 0.8716], ["Ca", 0.9656, 0.485, 0.5655], ["Hf", 0.1388, 0.3163, 0.7103], ["O", 0.1817, 0.2296, 0.1113], ["Hf", 0.3347, 0.362, 0.5228], ["O", 0.5624, 0.999, 0.4356], ["O", 0.4245, 0.6641, 0.631], ["O", 0.8856, 0.6134, 0.6841], ["Hf", 0.9289, 0.3944, 0.8815], ["Hf", 0.5246, 0.0387, 0.2814], ["O", 0.7803, 0.1181, 0.7898], ["O", 0.1451, 0.8356, 0.4879], ["Ca", 0.3159, 0.0784, 0.4949], ["O", 0.7935, 0.2974, 0.2342], ["Hf", 0.8282, 0.4545, 0.3215], ["O", 0.6513, 0.6329, 0.6478], ["O", 0.8506, 0.5401, 0.9113], ["O", 0.1528, 0.1218, 0.408], ["O", 0.6713, 0.237, 0.4603], ["O", 0.8486, 0.5625, 0.1824], ["Ca", 0.5043, 0.4814, 0.9977], ["Ca", 0.3197, 0.8923, 0.7866], ["Hf", 0.6694, 0.2968, 0.8393], ["Ca", 0.5633, 0.5982, 0.4664], ["O", 0.2096, 0.6778, 0.6821], ["Ca", 0.7041, 0.2086, 0.1027], ["Hf", 0.5374, 0.6938, 0.7749], ["O", 0.332, 0.0617, 0.8477], ["O", 0.8528, 0.5754, 0.4373], ["O", 0.338, 0.9, 0.5837], ["Hf", 0.214, 0.3826, 0.0154], ["Ca", 0.1869, 0.03, 0.2266], ["O", 0.7635, 0.0393, 0.2863], ["Hf", 0.5641, 0.3175, 0.3726], ["O", 0.2328, 0.5098, 0.8861], ["O", 0.0233, 0.0029, 0.8645]]}, "run_times": ["r²SCAN and HSE06 on the channel's crystal in our DFT code (4 atoms): 11 s on 16 vCPUs (Intel Xeon).", "melt, quench and vibrations of the glass with PET-MAD, 6 runs (105 atoms): 2,150 to 2,675 s each on 4 vCPUs (AMD EPYC).", "r²SCAN relaxation of the glass in our DFT code, 6 runs (105 atoms): 153 to 1,442 s each on 16 vCPUs (AMD EPYC, Intel Xeon).", "levels of the glass in our DFT code, once with HSE06 and twice with dielectric-dependent PBE0, 6 runs (105 atoms): 426 to 1,017 s each on 16 vCPUs (AMD EPYC, Intel Xeon).", "melt and quench of the insulator on the channel with PET-MAD, 10 runs (287 atoms): 687 to 2,300 s each on 16 vCPUs (AMD EPYC, Intel Xeon).", "r²SCAN relaxation of the stack in our DFT code, 10 runs (377 atoms): 461 to 1,444 s each on 16 vCPUs (AMD EPYC, Intel Xeon)."]}